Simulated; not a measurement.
{"series": "surface segregation, as the cover changes (dopant: Sn; crystal: Si; face: (001)-2×1; strain: strained by +3.0% in its plane)", "what_changes": "the cover", "about": "These values are gathered from the members' own records, and the series may have further members that aren't given here. A pair of members is compared in the methods that have both. The methods disagree on it if two put it in opposite orders, each by more than any stated margin, and it's otherwise too close to tell if one is within that margin. Signs are counted likewise. A percentage is null where the mean size is within the margin. Agreement between methods doesn't show that they're right.", "quantities": [{"quantity": "the segregation energy from a deep layer to the lowest site in the outermost layer of the atoms that it replaces, with any cover left in place, in eV", "methods_and_checks": ["Plane-wave PAW DFT on slabs in the DFT code, with no zero-point terms. The structures were relaxed with r²SCAN+rVV10, and any other method is a single point on those. This sort of step missed our check against measurements. Against 6 measured segregation enthalpies on Si(001) and Ge(001), r²SCAN+rVV10 was off by 0.29 eV on average (53% of their mean size), and too low in 4. On the same structures the error was 0.30 eV (53%) in HSE06-D3(BJ), 0.26 eV (47%) in rev-vdW-DF2, 0.28 eV (51%) in RPBE. Of 9 differences over 0.3 eV between those cases, r²SCAN+rVV10 had the right sign in 8, and was off by 0.39 eV (72%) on average. The references are all one laboratory's, from growth that may not have reached equilibrium, and no compound was checked. RPBE has no dispersion term, so can put a state that dispersion binds, as it does a large adsorbed molecule, far too high. The methods' agreement is therefore also counted without it. "], "members": [{"member": "H", "r²SCAN+rVV10": -0.01, "HSE06-D3(BJ)": 0.02, "rev-vdW-DF2": -0.05, "RPBE": -0.06}, {"member": "none", "r²SCAN+rVV10": -0.8, "HSE06-D3(BJ)": -0.74, "rev-vdW-DF2": -0.92, "RPBE": -0.96}], "agreement": {"margin": 0.03, "all methods but RPBE": {"on_each_member's_sign": {"agree": 1, "disagree": 0, "too_close_to_tell": 1}, "on_each_pair's_order": {"agree": 1, "disagree": 0}}, "all methods": {"on_each_member's_sign": {"agree": 1, "disagree": 0, "too_close_to_tell": 1}, "on_each_pair's_order": {"agree": 1, "disagree": 0}}, "HSE06-D3(BJ) against r²SCAN+rVV10": {"on_each_member's_sign": {"agree": 1, "disagree": 0, "too_close_to_tell": 1}, "on_each_pair's_order": {"agree": 1, "disagree": 0}, "mean_difference": 0.045, "mean_absolute_difference_as_percent_of_the_mean_size": 11.1, "mean_absolute_difference_in_changes_between_members_as_percent_of_their_mean_size": 3.8}, "rev-vdW-DF2 against r²SCAN+rVV10": {"on_each_member's_sign": {"agree": 1, "disagree": 0, "too_close_to_tell": 1}, "on_each_pair's_order": {"agree": 1, "disagree": 0}, "mean_difference": -0.08, "mean_absolute_difference_as_percent_of_the_mean_size": 19.8, "mean_absolute_difference_in_changes_between_members_as_percent_of_their_mean_size": 10.1}, "RPBE against r²SCAN+rVV10": {"on_each_member's_sign": {"agree": 1, "disagree": 0, "too_close_to_tell": 1}, "on_each_pair's_order": {"agree": 1, "disagree": 0}, "mean_difference": -0.105, "mean_absolute_difference_as_percent_of_the_mean_size": 25.9, "mean_absolute_difference_in_changes_between_members_as_percent_of_their_mean_size": 13.9}}}, {"quantity": "the segregation energy from a deep layer to the lowest site in the second outermost layer of the atoms that it replaces, with any cover left in place, in eV", "methods_and_checks": ["Plane-wave PAW DFT on slabs in the DFT code, with no zero-point terms. The structures were relaxed with r²SCAN+rVV10, and any other method is a single point on those. This sort of step missed our check against measurements. Against 6 measured segregation enthalpies on Si(001) and Ge(001), r²SCAN+rVV10 was off by 0.29 eV on average (53% of their mean size), and too low in 4. On the same structures the error was 0.30 eV (53%) in HSE06-D3(BJ), 0.26 eV (47%) in rev-vdW-DF2, 0.28 eV (51%) in RPBE. Of 9 differences over 0.3 eV between those cases, r²SCAN+rVV10 had the right sign in 8, and was off by 0.39 eV (72%) on average. The references are all one laboratory's, from growth that may not have reached equilibrium, and no compound was checked. RPBE has no dispersion term, so can put a state that dispersion binds, as it does a large adsorbed molecule, far too high. The methods' agreement is therefore also counted without it. "], "members": [{"member": "H", "r²SCAN+rVV10": -0.19, "HSE06-D3(BJ)": -0.15, "rev-vdW-DF2": -0.2, "RPBE": -0.19}, {"member": "none", "r²SCAN+rVV10": -0.26, "HSE06-D3(BJ)": -0.24, "rev-vdW-DF2": -0.32, "RPBE": -0.33}], "agreement": {"margin": 0.03, "all methods but RPBE": {"on_each_member's_sign": {"agree": 2, "disagree": 0}, "on_each_pair's_order": {"agree": 1, "disagree": 0}}, "all methods": {"on_each_member's_sign": {"agree": 2, "disagree": 0}, "on_each_pair's_order": {"agree": 1, "disagree": 0}}, "HSE06-D3(BJ) against r²SCAN+rVV10": {"on_each_member's_sign": {"agree": 2, "disagree": 0}, "on_each_pair's_order": {"agree": 1, "disagree": 0}, "mean_difference": 0.03, "mean_absolute_difference_as_percent_of_the_mean_size": 13.3, "mean_absolute_difference_in_changes_between_members_as_percent_of_their_mean_size": 28.6}, "rev-vdW-DF2 against r²SCAN+rVV10": {"on_each_member's_sign": {"agree": 2, "disagree": 0}, "on_each_pair's_order": {"agree": 1, "disagree": 0}, "mean_difference": -0.035, "mean_absolute_difference_as_percent_of_the_mean_size": 15.6, "mean_absolute_difference_in_changes_between_members_as_percent_of_their_mean_size": 71.4}, "RPBE against r²SCAN+rVV10": {"on_each_member's_sign": {"agree": 2, "disagree": 0}, "on_each_pair's_order": {"agree": 1, "disagree": 0}, "mean_difference": -0.035, "mean_absolute_difference_as_percent_of_the_mean_size": 15.6, "mean_absolute_difference_in_changes_between_members_as_percent_of_their_mean_size": 100.0}}}]}